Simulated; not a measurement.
{"formula": "Pt2AuGa", "space_group": "P4/mmm", "property": "relaxed structure and formation energy", "method": {"name": "r²SCAN", "program": "our DFT code", "known_error": "On alloys and other crystals with few anions or none in our tests, it missed measured formation enthalpies by 0.05 eV per atom and volumes by 1.5% on average. Its competing phases and elements may have used any of our builds. Put on one zero, their energies agreed within 0.13 meV per atom in nine of ten, but about one magnetic run in fifty ended in another state."}, "notes": ["A learned potential took the relaxation's first steps, and DFT finished it. No distortion of lower symmetry was looked for, except any that an order of spins or orbitals brings, so the crystal may be unstable against one.", "The values with spin–orbit coupling rest on a further run, with no atom moved. All the others leave it out. In our tests on six compounds, our DFT code and VASP differed by 0.01 eV per atom on average in the coupling's effect on the formation energy.", "The hull is built from a list of measured and predicted phases of these elements, in the same method. Most of those were relaxed by a learned potential and then loosely by DFT, which in a few left the potential's cell as it was.", "In our tests the cohesive energies of 22 transition metals missed by 0.4 eV per atom on average, and a compound carries its elements' errors in proportion.", "The states at the Fermi level are averaged over about 0.1 eV.", "The formation energy is relative to fcc Pt, fcc Au and α-Ga."], "structure": {"cell": {"a": 2.901, "c": 7.355}, "sites": [["Pt", "2g", 0, 0, 0.2811], ["Au", "1c", 0.5, 0.5, 0], ["Ga", "1d", 0.5, 0.5, 0.5]], "relaxed_in": "r²SCAN", "before_relaxation": {"source": "a calculated one from the Alexandria database", "space_group": "P4/mmm", "cell": {"a": 2.935, "c": 7.391}, "sites": [["Pt", "2g", 0, 0, 0.2809], ["Au", "1c", 0.5, 0.5, 0], ["Ga", "1d", 0.5, 0.5, 0.5]]}}, "values": {"formation_energy_eV_per_atom": -0.387, "energy_above_hull_meV_per_atom": 46, "cohesive_energy_eV_per_atom": 4.79, "band_gap_eV": 0.0, "states_at_fermi_level_per_eV_per_atom": 0.23, "unenhanced_sommerfeld_coefficient_mJ_per_K2_per_mol_of_atoms": 0.54, "density_g_per_cm3": 17.62, "volume_Å3_per_atom": 15.47, "magnetic_order": "none", "formation_energy_with_spin_orbit_eV_per_atom": -0.356, "band_gap_with_spin_orbit_eV": 0.0, "states_at_fermi_level_with_spin_orbit_per_eV_per_atom": 0.24, "dimensions_of_bonding": 3, "is_polar": false, "nearest_neighbours_Å": {"Pt–Ga": 2.61, "Au–Au": 2.9}, "neighbours": {"Pt": "4 Ga at 2.61 Å, 4 Pt at 2.90 Å and 4 Au at 2.91 Å", "Au": "4 Au at 2.90 Å and 8 Pt at 2.91 Å [cuboctahedron]", "Ga": "8 Pt at 2.61 Å and 4 Ga at 2.90 Å [distorted cuboctahedron]"}, "shortest_distances_of_other_pairs_Å": {"Au–Ga": 3.68}, "lowest_mixture_of_other_formulas": [{"formula": "Pt2Ga", "space_group": "Pnma", "share_of_atoms": 0.75, "formation_energy_eV_per_atom": -0.576, "structure_is_by_analogy": true}, {"formula": "Au", "share_of_atoms": 0.25}], "energy_above_that_mixture_meV_per_atom": 46}, "notes_on_the_results": {"notes": ["Another structure of this formula, one built by analogy with a form of Pt₂CuGa, in space group P4/mmm too but with its atoms arranged differently, lies 38 meV per atom above the crystal.", "No lower state came from starting with parallel spins."]}, "run_times": {"relaxation_and_ground_state": ["The learned potential PET-MAD, first guess at the structure, which DFT may not use (4 atoms): 16 s on 4 vCPUs (AMD EPYC).", "Our DFT code, r²SCAN single point, 4 runs (4 atoms): from 5 s (128 k-points, spin-polarised) to 10 s (486 k-points, spin-polarised, light settings) on 4 vCPUs (AMD EPYC), summing to 28 s.", "Our DFT code, r²SCAN relaxation (4 atoms, 588 k-points, 6 steps): 11 s on 4 vCPUs (AMD EPYC).", "Our DFT code, r²SCAN relaxation (4 atoms, 3,468 k-points, 7 steps): 13 s on 16 vCPUs (AMD EPYC).", "Our DFT code, r²SCAN single point with band energies (4 atoms, 726 k-points, bands at 288 k-points): 13 s on 4 vCPUs (AMD EPYC).", "Our DFT code, r²SCAN single point with density of states (4 atoms, 2,250 k-points): 15 s on 4 vCPUs (AMD EPYC).", "Our DFT code, r²SCAN+SOC single point with density of states (4 atoms, 2,250 k-points): 22 s on 16 vCPUs (AMD EPYC).", "Together these used 15 vCPU-minutes."]}}